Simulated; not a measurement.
{"formula": "LaCo2B2C", "space_group": "I4/mmm", "property": "orbital make-up of the electronic states", "method": {"name": "r²SCAN, with Löwdin's projections of the states", "program": "our DFT code", "known_error": "In our tests on 61 crystals, our DFT code and VASP agreed within 0.05 eV on a centre and 1 point on a share nine times in ten, but another choice of orbitals often changes a share by 10 to 60% of itself, and typically moves a centre by 0.1 eV, or by 0.3 for an early metal's d and 0.7 for a metal's p."}, "notes": ["Our DFT code projects the states on free atoms' orbitals, made orthogonal by Löwdin's method, and our own script averages over energy, so counts and shares are approximate.", "A shell's centre is the mean energy of the middle 80% of its filled states, over all its element's atoms, and its marks are the means around their 10% and 90% points. Its count includes its share of the bonds, so a formally empty shell has one too.", "Energies are from the Fermi level, and states are counted down to −12 eV, or −17 for La 5d, B 2p and C 2p. A shell may have gaps between its marks, so its centre is a mean and needn't be a level. Weight in a distant band can pull a mark far out, and the centre too.", "Densities of states are of both spins, and are converged to about 5%, except beside narrow peaks and in dips. Those at the Fermi level are averaged over about 0.1 eV, so beside a steep edge they take in its tail.", "The rest of the states lies in shells that aren't named, such as most elements' outer s, or in no orbital, as between the atoms. Most metals' empty p shells aren't projected on, so their neighbours' counts and shares take in part of that weight.", "The d shell of La is wide enough to take in part of the neighbours' states, so its weight in the filled states and at the Fermi level can be too high.", "The f shell of La is empty in the free atom, so its count is mixed in from other states, and its weight in the filled states and at the Fermi level depends much on the projection.", "The remaining notes are on the crystal's structure and ground state.", "r²SCAN puts the magnetic metals Cr, Fe and Co too low in energy beside many of their compounds, so one that has been made can seem unstable, most of all where that element is among its competing phases.", "r²SCAN can give a metal moments that are too large, or that the real one lacks, and can choose the wrong order."], "structure": {"cell": {"a": 3.698, "c": 10.302}, "sites": [["La", "2a", 0, 0, 0], ["Co", "4d", 0, 0.5, 0.25], ["B", "4e", 0, 0, 0.354], ["C", "2b", 0, 0, 0.5]], "relaxed_in": "r²SCAN", "starting_structure": "a calculated one from the Alexandria database"}, "values": {"filled_shells": {"La 5d": {"electrons_per_atom": 2.0, "centre_eV": -3.42, "lower_mark_eV": -10.6, "upper_mark_eV": -0.6}, "La 4f": {"electrons_per_atom": 0.2, "centre_eV": -2.05, "lower_mark_eV": -6.4, "upper_mark_eV": -0.4}, "Co 3d": {"electrons_per_atom": 7.8, "centre_eV": -1.89, "lower_mark_eV": -4.0, "upper_mark_eV": -0.6}, "B 2p": {"electrons_per_atom": 2.6, "centre_eV": -3.98, "lower_mark_eV": -8.3, "upper_mark_eV": -1.5}, "C 2p": {"electrons_per_atom": 3.3, "centre_eV": -4.37, "lower_mark_eV": -9.7, "upper_mark_eV": -0.8}}, "states_at_the_fermi_level_per_eV_per_atom": 0.35, "mean_states_per_eV_per_atom_in_ranges_from_the_fermi_level": {"−1.5 to 0 eV": 1.0, "−0.3 to 0 eV": 0.51, "0 to 0.3 eV": 0.31, "0 to 1.5 eV": 0.46}, "shares_at_the_fermi_level_percent": {"Co 3d": 75, "La 5d": 9, "B 2p": 6, "C 2p": 4, "La 4f": 1, "the rest": 5}, "states_at_the_fermi_level_per_eV_per_atom_of_its_element": {"La 5d": 0.18, "La 4f": 0.027, "Co 3d": 0.79, "B 2p": 0.069, "C 2p": 0.076}}, "ground_state": {"method": "r²SCAN", "program": "our DFT code", "energy_above_hull_meV_per_atom": 111, "magnetic_order": "antiferromagnetic"}, "notes_on_the_results": {"notes": ["Within 1.5 eV of the Fermi level the density of states, per eV and atom and averaged over about 0.1 eV, is highest (1.66) at −0.95 eV. It stays above half of that from −1.88 to −0.68 eV, which reaches beyond those 1.5 eV. Within 1.5 eV of the Fermi level it is lowest (0.29) at +0.25 eV."]}, "run_times": {"this_property": ["Our DFT code, r²SCAN single point with density of states (12 atoms, 400 k-points, 2,268-point k-mesh for the density of states, spin-polarised): 66 s on 16 vCPUs (Intel Xeon)."]}}